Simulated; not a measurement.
{"formula": "DyNi4Au", "space_group": "F-43m", "property": "plasma frequency and Fermi velocity", "method": {"name": "r²SCAN", "program": "Our DFT code and BoltzTraP2 26.3.1", "known_error": "In our tests on 28 metals, its plasma frequencies missed the measured ones by 13% in the median and were mostly too high, most of all in the magnets Fe and FeSn, at 1.7 and 2.6 times the measured."}, "notes": ["BoltzTraP2 interpolated the bands from 220 irreducible k-points. The sums over the Fermi surface are at 300 K, without spin–orbit coupling. The plasma frequency is Drude's, unscreened. All electrons are taken to have one mean free path λ, which isn't calculated. Correlations that make electrons heavier are left out.", "These are the figures of the magnetic order that is given, and can change much with that order.", "The remaining notes are on the crystal's structure and ground state.", "Dy is calculated as trivalent, with its 4f electrons held in the core, so their moment and levels are left out. Its PAW file is pslibrary's, regenerated with an added f projector that was set by agreement with VASP.", "The ground state's values with spin–orbit coupling are our DFT code's without it, plus the changes that VASP finds in r²SCAN, since our DFT code can't add it with our PAW files that hold 4f electrons in the core."], "caution": "The crystal's structure or ground state is in some doubt; see the notes after the results.", "values": {"plasma_frequency_eV": 3.17, "rms_fermi_velocity_1e5_m_per_s": 2.43, "resistivity_times_mean_free_path_1e-16_ohm_m2": 15.4, "spin_polarisation_of_current_percent": -8}, "structure": {"cell": {"a": 6.908}, "sites": [["Dy", "4a", 0, 0, 0], ["Ni", "16e", 0.6241, 0.6241, 0.6241], ["Au", "4c", 0.25, 0.25, 0.25]], "relaxed_in": "r²SCAN", "starting_structure": "a calculated one from the Materials Project"}, "ground_state": {"method": "r²SCAN", "program": "our DFT code", "energy_above_hull_meV_per_atom": 22, "magnetic_order_without_4f_moments": "ferromagnetic"}, "notes_on_the_results": {"notes": ["The mean plasma frequency is 2.15 eV for the majority spin and 2.33 eV for the minority spin, which add in squares. In these sums the two spins have 0.11 and 0.78 states per eV and atom, with root-mean-square velocities of 4.64 and 1.91 × 10⁵ m/s. With one relaxation time, the current's spin polarisation is 8%, in favour of the minority spin.", "The remaining notes are on the crystal's structure and ground state.", "DFT often gives a metal weak moments, outside its 4f shells, that the real one lacks, so this one's may not be real."]}, "run_times": {"this_property": ["Our DFT code, r²SCAN single point with band energies, 2 runs (6 atoms, 10×10×10 k-mesh, spin-polarised): 25 s (bands at 45 k-points) and 32 s (bands at 104 k-points) on 4 vCPUs (AMD EPYC).", "Our DFT code, r²SCAN single point with band energies, 3 runs (6 atoms, 10×10×10 k-mesh, spin-polarised): from 16 s (bands at 220 k-points) to 19 s (bands at 320 k-points) on 16 vCPUs (AMD EPYC), summing to 53 s.", "BoltzTraP2, band interpolation and Boltzmann transport, 3 runs (6 atoms): from 8 s (13 bands, 104 irreducible k-points) to 10 s (14 bands, 45 irreducible k-points) on 4 vCPUs (AMD EPYC), summing to 26 s.", "Together these used 20 vCPU-minutes."]}}